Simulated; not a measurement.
{"formula": "PaRuPH", "space_group": "P4/nmm", "property": "relaxed structure and formation energy", "method": {"name": "r²SCAN", "program": "dft", "known_error": "On compounds of Pa to Cm in our tests, with or without rVV10, it missed over 50 measured formation enthalpies by 0.07 to 0.08 eV per atom and 147 volumes by 2.2% on average. Its competing phases and elements may have used any of our builds. Put on one zero, their energies agreed within 0.13 meV per atom in nine of ten, but about one magnetic run in fifty ended in another state."}, "notes": ["A learned potential took the relaxation's first steps, and DFT finished it. No distortion of lower symmetry was looked for, except any that an order of spins or orbitals brings, so the crystal may be unstable against one.", "The values with spin–orbit coupling rest on a further run, with no atom moved. All the others leave it out. With Pa to Cm we haven't tested the coupling's effect on the formation energy against measurement, and it can differ much between functionals and between programs.", "The hull is built from a list of measured and predicted phases of these elements, in the same method. Most of those were relaxed by a learned potential and then loosely by DFT, which in a few left the potential's cell as it was.", "In our tests the cohesive energies of 22 transition metals missed by 0.4 eV per atom on average, and a compound carries its elements' errors in proportion.", "In our tests the cohesive energies of Th to Cm missed by up to 1 eV per atom.", "The states at the Fermi level are averaged over about 0.1 eV.", "The formation energy leaves out zero-point energy, which matters with so much hydrogen.", "Our list of phases has no other structure of this formula, so none was compared.", "Few compounds of Pa have been made, so a missing competing phase is likelier than usual.", "Protactinium has no stable isotope, so this crystal is radioactive.", "DFT can miss strong correlation in the 5f bands of protactinium, so the real states at the Fermi level may be quite different."], "values": {"formation_energy_eV_per_atom": -0.909, "energy_above_hull_meV_per_atom": 0, "cohesive_energy_eV_per_atom": 5.51, "band_gap_eV": 0.0, "states_at_fermi_level_per_eV_per_atom": 0.55, "unenhanced_sommerfeld_coefficient_mJ_per_K2_per_mol_of_atoms": 1.31, "density_g_per_cm3": 11.01, "volume_Å3_per_atom": 13.73, "magnetic_order": "none", "formation_energy_with_spin_orbit_eV_per_atom": -0.925, "band_gap_with_spin_orbit_eV": 0.0, "states_at_fermi_level_with_spin_orbit_per_eV_per_atom": 0.56, "dimensions_of_bonding": 3, "is_polar": false, "nearest_neighbours_Å": {"Pa–H": 2.31, "Ru–P": 2.42}, "neighbours": {"Pa": "4 H at 2.31 Å, 5 P (4 at 2.98 and 1 at 3.21 Å), 4 Ru at 3.02 Å and 4 Pa at 3.65 Å [1 more P at 3.60 Å]", "Ru": "4 P at 2.42 Å, 4 Ru at 2.84 Å and 4 Pa at 3.02 Å [RuP₄ tetrahedron]", "P": "4 Ru at 2.42 Å and 5 Pa (4 at 2.98 and 1 at 3.21 Å)", "H": "4 Pa at 2.31 Å"}, "lowest_mixture_of_other_formulas": [{"formula": "Pa5Ru19P12", "space_group": "P-62m", "share_of_atoms": 0.343, "formation_energy_eV_per_atom": -0.957, "structure_is_by_analogy": true}, {"formula": "Pa4H15", "space_group": "I-43d", "share_of_atoms": 0.317, "formation_energy_eV_per_atom": -0.402, "structure_is_by_analogy": true}, {"formula": "PaP", "space_group": "Fm-3m", "share_of_atoms": 0.216, "formation_energy_eV_per_atom": -1.461, "structure_is_by_analogy": true}, {"formula": "Pa2Ru5P2", "space_group": "P4/mmm", "share_of_atoms": 0.124, "formation_energy_eV_per_atom": -0.855, "structure_is_from": "Alexandria"}], "energy_above_that_mixture_meV_per_atom": -31}, "structure": {"origin_choice": 2, "cell": {"a": 4.017, "c": 6.808}, "sites": [["Pa", "2c", 0.25, 0.25, 0.3313], ["Ru", "2a", 0.75, 0.25, 0], ["P", "2c", 0.25, 0.25, 0.8024], ["H", "2b", 0.75, 0.25, 0.5]], "relaxed_in": "r²SCAN", "before_relaxation": {"source": "a calculated one from the Alexandria database", "space_group": "P4/nmm", "origin_choice": 2, "cell": {"a": 4.029, "c": 6.799}, "sites": [["Pa", "2c", 0.25, 0.25, 0.3334], ["Ru", "2a", 0.75, 0.25, 0], ["P", "2c", 0.25, 0.25, 0.7985], ["H", "2b", 0.75, 0.25, 0.5]]}}, "notes_on_the_results": {"notes": ["Through its 5 P and 4 H, Pa shares faces with 8 Pa, edges with 4 Ru, and corners with 4 Pa and 12 Ru. Through its 4 P, Ru shares edges with 4 Pa and 4 Ru, and corners with 12 Pa and 4 Ru (Ru–P–Ru 112°).", "The formation energy is relative to tetragonal Pa, hcp Ru, black P (measured enthalpies usually start from red P or else from white P, which lies higher) and H₂ molecules.", "The relaxed crystal is itself among the listed phases, one from Alexandria.", "No lower state came from starting with parallel or opposed spins. The first, coarse run had moments, which died in the relaxation."]}, "run_times": {"relaxation_and_ground_state": ["The learned potential PET-MAD, first guess at the structure, which DFT may not use (8 atoms): 15 s on 4 vCPUs (AMD EPYC).", "r²SCAN single point, 10 runs: from 7 s (8 atoms, 294 k-points, light settings) to 26 s (16 atoms, 144 k-points, spin-polarised, light settings) on 4 vCPUs (Intel Xeon), summing to 2.3 min.", "r²SCAN single point, 2 runs (16 atoms, spin-polarised, light settings): 15 s (147 k-points) and 25 s (144 k-points) on 16 vCPUs (Intel Xeon).", "r²SCAN relaxation, 2 runs (8 atoms, 384 k-points, spin-polarised, 6 steps): 11 to 25 s each on 16 vCPUs (Intel Xeon).", "r²SCAN single point with band energies (8 atoms, 384 k-points, bands at 193 k-points): 20 s on 4 vCPUs (Intel Xeon).", "r²SCAN single point with density of states (8 atoms, 245 k-points, 1,960-point k-mesh for the density of states): 20 s on 4 vCPUs (Intel Xeon).", "r²SCAN+SOC single point with density of states (8 atoms, 245 k-points, 1,960-point k-mesh for the density of states): 20 s on 16 vCPUs (Intel Xeon).", "Together these used 39 vCPU-minutes."]}}